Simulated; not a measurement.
{"formula": "Sr2Ni2Ir", "space_group": "C2/c", "property": "optical response and colour of a metal", "method": {"name": "r²SCAN", "program": "dft", "known_error": "In our tests on 21 metals, its reflectance near 633 nm missed the measured one by 4 percentage points in the median, but by 19 to 28 in copper, TiN and AuAl₂, and in an earlier test by 38 in VN."}, "notes": ["The spectrum is that of independent particles, without local fields or spin–orbit coupling. The free electrons' damping isn't calculated, but taken as 0.1 eV. The transitions between bands are smeared by 0.1 eV, and their lifetimes, which would smooth peaks and dips, are left out.", "A reflectance is a flat surface's at normal incidence, and the colour is that of its mirror reflection in daylight. They and ε are means over polarisations. The film is free-standing and has that mean ε, and the sunlight is AM1.5G. The sphere is far smaller than the wavelength, and a value for a range is a mean over photon energy.", "The lowest plasmon is taken as the first energy at which ε₁ rises through zero with an ε₂ under 2, or under 5 if that zero is sharp. The strongest peak of energy loss can lie far higher. Over 8 eV ε₁ often grazes zero, so the plasmon can be many eV wide, and another zero could have counted. Its energy hasn't been tested against measurement."], "structure": {"cell": {"a": 9.57, "b": 5.717, "c": 8.149, "beta": 100.42}, "sites": [["Sr", "8f", 0.1552, 0.1038, 0.158], ["Ni", "8f", 0.1037, 0.392, 0.502], ["Ir", "4e", 0, 0.5892, 0.25]], "relaxed_in": "r²SCAN", "starting_structure": "a calculated one from the Alexandria database"}, "values": {"unscreened_plasma_energy_of_free_electrons_eV": 2.68, "least_unscreened_plasma_energy_over_polarisations_eV": 2.22, "polarisation_of_plasmon_and_onset": "in the direction in which the crystal conducts best", "lowest_plasmon_eV": 8.54, "interband_onset_eV": null, "reflectance_percent": {"450 nm": 46, "550 nm": 46, "633 nm": 48, "650 nm": 49}, "permittivity_at_633_nm": {"ε1": 0.09, "ε2": 14}, "interband_ε2": {"0.5 eV": 38, "0.75 eV": 30, "1 eV": 29, "1.25 eV": 21, "1.5 eV": 20, "2 eV": 14, "3 eV": 9.5, "5 eV": 4.6}, "colour_CIELAB": {"L*": 74, "a*": 2, "b*": 0, "C*": 2}, "sunlight_absorbed_by_an_opaque_piece_percent": 49, "daylight_through_a_10_nm_film_percent": 33, "width_of_hyperbolic_range_eV": 0.0, "absorption_of_a_small_sphere_in_water_um2_per_um3": {"400 to 700 nm": 19, "700 to 1350 nm": 6.6}, "mean_interband_ε2_from_800_to_2500_nm": 27}, "ground_state": {"method": "r²SCAN", "program": "dft", "energy_above_hull_meV_per_atom": 68, "magnetic_order": "none"}, "notes_on_the_results": {"notes": ["The free electrons' plasma energy is 2.68 eV (3.2 at 7° from a, 2.5 nearly perpendicular to the ab plane and 2.2 along b). The plasmon is given for light polarised in the direction in which the crystal conducts best. That polarisation's ε₁ first rises through zero at 2.06 eV, but with an ε₂ of 12 that is too damped to count as a plasmon. The lowest zero that is sharp, or has little loss, is the plasmon at 8.54 eV.", "For light polarised in the direction in which the crystal conducts best, the ε₂ of the transitions between bands is already over 1 at 0.3 eV, the lowest energy that is looked at, so no onset is given. A clear window, in which it stays under 1 just above the plasmon, is looked for only where the plasmon lies under 5 eV.", "At 633 nm, by axis, ε is −6.6 + 17i at 13° from c, 1.4 + 12i at 23° from a and 5.5 + 13i along b. Depending on the polarisation, the reflectance runs from 41 to 60%, a contrast of 19 points.", "The absorption of a small sphere of it in water has no strong, clear peak between 0.5 and 5 eV, but rises to 117 μm² per μm³ by 5 eV. The sphere's plasmon needs ε₁ near −3.5 and a small ε₂.", "From 0.42 eV to 4.02 eV, ε₁ is negative for one polarisation and positive for another, and that is the widest of several such stretches. But to count as hyperbolic it has to be larger in size than ε₂ in both, and no such range is 0.05 eV wide. Within that stretch it comes nearest at 1.92 eV, where ε is −7.1 + 18i at 13° from c and 5.6 + 13i along b.", "The remaining notes are on the crystal's structure and ground state.", "Another structure of this formula, one from Alexandria in space group Immm, lies 22 meV per atom below the crystal."]}, "run_times": {"this_property": ["r²SCAN single point with independent-particle optics (10 atoms, 288 k-points, 187 bands, k·p interpolation between the k-points): 1.9 min on 16 vCPUs (Intel Xeon)."]}}